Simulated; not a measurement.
{"formula": "CsSmMo2O8", "space_group": "P-3m1", "property": "band gap", "method": {"name": "HSE06, without phonons or spin–orbit coupling", "program": "our DFT code"}, "notes": ["Real 4f levels can lie within the gap, and absorb light below it.", "The remaining notes are on the crystal's structure and ground state.", "Sm is calculated as trivalent, with its 4f electrons held in the core, so their moment and levels are left out. Its PAW file is pslibrary's, regenerated with an added f projector that was set by agreement with VASP.", "Sm's empty 4f level may really lie below the conduction band, and narrow the gap."], "values": {"band_gap_eV": 5.56, "gap_type": "indirect, but nearly direct", "valence_top_at": "M", "conduction_bottom_at": "Γ", "least_direct_gap_eV": 5.59, "least_direct_gap_at": "Γ"}, "structure": {"cell": {"a": 6.074, "c": 8.254}, "sites": [["Cs", "1a", 0, 0, 0], ["Sm", "1b", 0, 0, 0.5], ["Mo", "2d", "1/3", "2/3", 0.2581], ["O", "2d", "1/3", "2/3", 0.0495], ["O", "6i", 0.173, 0.827, 0.3276]], "relaxed_in": "r²SCAN", "starting_structure": "a calculated one from the Open Quantum Materials Database"}, "ground_state": {"method": "r²SCAN", "program": "our DFT code", "energy_above_hull_meV_per_atom": 39, "band_gap_eV": 4.5, "magnetic_order_without_4f_moments": "none"}, "notes_on_the_results": {"notes": ["The remaining notes are on the crystal's structure and ground state.", "The crystal lies 39 meV per atom above another structure of this formula, one from the Materials Project in space group P2/c."], "on_the_method": {"known_error": "In our tests on 35 oxides of early transition metals to which it gave over 4 eV, HSE06's gap was always wider than the measured one, mostly an edge of absorption, by 1.0 eV on average."}}, "run_times": {"this_property": ["Our DFT code, HSE06 single point with band energies (12 atoms, 18 k-points, bands at 2 k-points): 41 s on 16 vCPUs (Intel Xeon)."]}}